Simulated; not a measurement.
{"formula": "LaWO4F", "space_group": "C2/m", "property": "relaxed structure and formation energy", "method": {"name": "r²SCAN", "program": "dft", "known_error": "On oxides and halides in our tests, it missed measured formation enthalpies by 0.07 eV per atom and volumes by 1% on average. Its competing phases and elements may have used any of our builds. Put on one zero, their energies agreed within 0.13 meV per atom in nine of ten, but about one magnetic run in fifty ended in another state."}, "notes": ["A learned potential took the relaxation's first steps, and DFT finished it. No distortion of lower symmetry was looked for, except any that an order of spins or orbitals brings, so the crystal may be unstable against one.", "The values with spin–orbit coupling rest on a further run, with no atom moved. All the others leave it out.", "The hull is built from a list of measured and predicted phases of these elements, in the same method. Most of those were relaxed by a learned potential and then loosely by DFT, which in a few left the potential's cell as it was.", "In our tests the cohesive energies of 22 transition metals missed by 0.4 eV per atom on average, and a compound carries its elements' errors in proportion.", "A label such as O1 counts that element's sites, in the structure's order.", "The formation energy is relative to double hcp La, bcc W, O₂ molecules and F₂ molecules.", "Our list of phases has no other structure of this formula, so none was compared.", "In a wide-gap oxide of Ti, V, Nb, Ta, Mo or W, the gap in r²SCAN is typically 0 to 15% below the measured edge of absorption, by our tests."], "structure": {"cell": {"a": 9.997, "b": 7.692, "c": 7.184, "beta": 107.94}, "sites": [["La", "4i", 0.2053, 0, 0.1123], ["W", "4i", 0.3501, 0, 0.7256], ["O", "4i", 0.2679, 0, 0.4708], ["O", "4i", 0.4655, 0, 0.2207], ["O", "8j", 0.2041, 0.3187, 0.1585], ["F", "4i", 0.0137, 0, 0.8259]], "relaxed_in": "r²SCAN", "before_relaxation": {"source": "a calculated one from the Alexandria database", "space_group": "C2/m", "cell": {"a": 10.061, "b": 7.756, "c": 7.295, "beta": 108.01}, "sites": [["La", "4i", 0.2048, 0, 0.1142], ["W", "4i", 0.3498, 0, 0.7237], ["O", "4i", 0.2655, 0, 0.4672], ["O", "4i", 0.4631, 0, 0.223], ["O", "8j", 0.2042, 0.3165, 0.1587], ["F", "4i", 0.015, 0, 0.829]]}}, "values": {"formation_energy_eV_per_atom": -3.141, "energy_above_hull_meV_per_atom": 39, "cohesive_energy_eV_per_atom": 6.59, "band_gap_eV": 4.87, "gap_is_direct": false, "least_direct_gap_eV": 4.96, "density_g_per_cm3": 5.13, "volume_Å3_per_atom": 18.77, "magnetic_order": "none", "formation_energy_with_spin_orbit_eV_per_atom": -3.134, "band_gap_with_spin_orbit_eV": 4.86, "least_direct_gap_with_spin_orbit_eV": 4.94, "dimensions_of_bonding": 3, "is_polar": false, "nearest_neighbours_Å": {"W–O": 1.76, "La–F": 2.34}, "neighbours": {"La": "2 F at 2.34 and 2.36 Å and 6 O (1 at 2.46, 3 at 2.47 and 2 at 2.76 Å) [distorted LaF₂O₆ triangular dodecahedron]", "W": "4 O (2 at 1.76 and 2 at 1.79 Å) [WO₄ tetrahedron, angles 102 to 112°]", "O1": "1 W at 1.76 Å and 1 La at 2.46 Å", "O2": "1 W at 1.76 Å and 1 La at 2.47 Å", "O3": "1 W at 1.79 Å and 2 La at 2.47 and 2.76 Å", "F": "2 La at 2.34 and 2.36 Å (113° apart)"}, "shortest_distances_of_other_pairs_Å": {"La–W": 3.51, "La–La": 3.92}, "lowest_mixture_of_other_formulas": [{"formula": "La2W3O12", "space_group": "C2/c", "share_of_atoms": 0.809, "formation_energy_eV_per_atom": -2.867, "structure_is_from": "the Materials Project"}, {"formula": "LaF3", "space_group": "P-3c1", "share_of_atoms": 0.191, "formation_energy_eV_per_atom": -4.508, "structure_is_from": "the Materials Project"}], "energy_above_that_mixture_meV_per_atom": 39}, "notes_on_the_results": {"notes": ["Through its 6 O and 2 F, La shares edges with 3 La and 1 W, and corners with 4 W. Through its 4 O, W shares an edge with 1 La, and corners with 4 La.", "No moments survive from a start with parallel spins.", "The band gap is indirect, from Γ to the zone-boundary point k = (0, 0, 0.5). The least direct gap lies at the zone-boundary point k = (0, 0, 0.5). Here k is in the reciprocal axes of the conventional cell."]}, "run_times": {"relaxation_and_ground_state": ["The learned potential PET-MAD, first guess at the structure, which DFT may not use (14 atoms): 14 s on 4 vCPUs (AMD EPYC).", "r²SCAN single point, 3 runs (14 atoms): from 6 s (24 k-points) to 17 s (144 k-points) on 4 vCPUs (AMD EPYC), summing to 35 s.", "r²SCAN relaxation (14 atoms, 45 k-points, 6 steps): 9 s on 16 vCPUs (AMD EPYC).", "r²SCAN single point with band energies (14 atoms, 45 k-points, bands at 106 k-points): 9 s on 16 vCPUs (AMD EPYC).", "r²SCAN single point with band energies (14 atoms, 45 k-points, bands at 37 k-points): 14 s on 4 vCPUs (AMD EPYC).", "r²SCAN+SOC single point with band energies (14 atoms, 24 k-points, bands at 12 k-points): 9 s on 16 vCPUs (AMD EPYC).", "Together these used 11 vCPU-minutes."]}}